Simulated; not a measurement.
{"formula": "Mg2CuAu4Sn", "space_group": "R-3m", "property": "Bader charges", "method": {"name": "r²SCAN, with Bader's analysis of the density", "program": "our DFT code", "known_error": "In our tests on over 100 crystals, our DFT code's and VASP's mean charges of an element differed by 0.01 e in the median, and by about 0.3 e at most, in perchlorates, where our DFT code's match a calculation with all the electrons."}, "notes": ["Sites are numbered by element in the order of the structure's list, and are given only where an element's atoms differ by 0.05 e or more.", "A Bader charge is not an oxidation state: in a salt it's usually smaller, and in an alloy it also counts how the atoms share the space.", "Our own script averages the atoms' charges, and gives any maximum of the density on a bond between two like atoms of a non-metal or metalloid to those atoms.", "Electrons between the atoms, as in an electride, count as an atom's unless the density has a maximum there.", "The values leave out spin–orbit coupling."], "values": {"mean_charges_e": {"Mg": 1.64, "Cu": 0.29, "Au": -1.0, "Sn": 0.44}, "charges_of_unlike_sites_e": {"Au1": -1.12, "Au2": -0.89}, "mean_basin_volumes_Å3": {"Mg": 5.6, "Cu": 12.2, "Au": 24.3, "Sn": 19.9}}, "structure": {"cell": {"a": 4.572, "c": 23.277}, "sites": [["Mg", "6c", 0, 0, 0.2531], ["Cu", "3a", 0, 0, 0], ["Au", "6c", 0, 0, 0.1155], ["Au", "6c", 0, 0, 0.3687], ["Sn", "3b", 0, 0, 0.5]], "relaxed_in": "r²SCAN", "starting_structure": "a calculated one from the Alexandria database"}, "ground_state": {"method": "r²SCAN", "program": "our DFT code", "energy_above_hull_meV_per_atom": 68, "magnetic_order": "none"}, "run_times": {"this_property": ["Our DFT code, r²SCAN single point with Bader charges (8 atoms, 784 k-points): 24 s on 4 vCPUs (AMD EPYC)."]}}